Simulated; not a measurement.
{"formula": "Ho2Mo2C3", "space_group": "C2/m", "property": "Bader charges", "method": {"name": "r²SCAN, with Bader's analysis of the density", "program": "our DFT code", "known_error": "In our tests on ten compounds of lanthanides with 4f in the core, our DFT code's charge on the lanthanide was 0.03 to 0.08 e higher than VASP's, and no other element's differed by more."}, "notes": ["A Bader charge is not an oxidation state: in a salt it's usually smaller, and in an alloy it also counts how the atoms share the space.", "Our own script averages the atoms' charges, and gives any maximum of the density on a bond between two like atoms of a non-metal or metalloid to those atoms.", "Electrons between the atoms, as in an electride, count as an atom's unless the density has a maximum there.", "The remaining notes are on the crystal's structure and ground state.", "Ho is calculated as trivalent, with its 4f electrons held in the core, so their moment and levels are left out. Its PAW file is pslibrary's, regenerated with an added f projector that was set by agreement with VASP."], "caution": "The crystal's structure or ground state is in some doubt; see the notes after the results.", "structure": {"cell": {"a": 11.666, "b": 3.326, "c": 5.689, "beta": 112.28}, "sites": [["Ho", "4i", 0.3898, 0, 0.1751], ["Mo", "4i", 0.157, 0, 0.326], ["C", "2a", 0, 0, 0], ["C", "4i", 0.2485, 0, 0.7338]], "relaxed_in": "r²SCAN", "starting_structure": "a measured one from the Crystallography Open Database"}, "values": {"mean_charges_e": {"Ho": 1.64, "Mo": 0.89, "C": -1.68}, "mean_basin_volumes_Å3": {"Ho": 15.1, "Mo": 16.5, "C": 13.0}}, "ground_state": {"method": "r²SCAN", "program": "our DFT code", "energy_above_hull_meV_per_atom": 0, "magnetic_order_without_4f_moments": "none"}, "notes_on_the_results": {"notes": ["The remaining notes are on the crystal's structure and ground state.", "Learned potentials relaxed some other structures of this formula and put them higher, and DFT didn't calculate them, so one may still be lower."]}, "run_times": {"this_property": ["Our DFT code, r²SCAN single point with Bader charges (7 atoms, 972 k-points): 13 s on 16 vCPUs (AMD EPYC)."]}}